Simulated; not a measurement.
{"formula": "Au2Ga3Al", "space_group": "P-4m2", "property": "electric field gradients and quadrupole couplings", "method": {"name": "r²SCAN", "program": "dft", "known_error": "These runs use's own PAW data, which differ from the ground state's."}, "notes": ["The gradients are for atoms at rest. Vzz is the tensor's principal value of largest size. A coupling is the size of eQVzz/h, for the isotope's tabulated quadrupole moment Q (Stone, IAEA, INDC(NDS)-0833, 2021). A site's number counts its element's sites in the structure's order.", "Spin–orbit coupling is left out, which can move the gradients at and beside Au. In our tests it moved some heavy elements' by next to nothing, and Bi's in Bi₂Se₃ by over half."], "caution": "Some of these results are doubtful; see the notes after them.", "values": {"sites": {"Au": {"Vzz_1e21_V_per_m2": -1.48, "asymmetry": 0.3, "Vzz_axis": "at right angles to c", "isotope": "197Au", "quadrupole_coupling_size_MHz": 19.6, "highest_NQR_line_MHz": 9.93}, "Ga1": {"Vzz_1e21_V_per_m2": -2.19, "asymmetry": 0.0, "isotope": "69Ga", "quadrupole_coupling_size_MHz": 9.03, "highest_NQR_line_MHz": 4.52}, "Ga2": {"Vzz_1e21_V_per_m2": null}, "Ga3": {"Vzz_1e21_V_per_m2": 2.16, "asymmetry": 0.0, "isotope": "69Ga", "quadrupole_coupling_size_MHz": 8.93, "highest_NQR_line_MHz": 4.47}, "Al": {"Vzz_1e21_V_per_m2": null}}}, "structure": {"cell": {"a": 4.295, "c": 6.038}, "sites": [["Au", "2g", 0, 0.5, 0.2567], ["Ga", "1a", 0, 0, 0], ["Ga", "1b", 0.5, 0.5, 0], ["Ga", "1c", 0.5, 0.5, 0.5], ["Al", "1d", 0, 0, 0.5]], "relaxed_in": "r²SCAN", "starting_structure": "a calculated one from the Open Quantum Materials Database"}, "ground_state": {"method": "r²SCAN", "program": "dft", "energy_above_hull_meV_per_atom": 4, "magnetic_order": "none"}, "notes_on_the_results": {"notes": ["In 10²¹ V/m², Vzz comes out as −0.15 (asymmetry 0.00) at Ga2 and +0.07 (asymmetry 0.00) at Al. That isn't given as a value, since it changes much with the k-points.", "At Au, a coarser mesh of k-points changes the gradient by 7%.", "By Löwdin's projections in the DFT code, Au's d orbitals hold 9.49 electrons, and dxy + dx²−y² − (dxz + dyz)/2 − dz² is 0.00, with z along the axis of Vzz. These counts move charge from anions to cations, so they compare only between sites with like neighbours, and to about 0.03 electron. A positive imbalance makes Vzz more positive, but uneven p orbitals, which aren't counted, often outweigh it.", "The gradient at Au is less sure than the known error says. Those of linear gold(I) were 11 to 38% too small, and those of square-planar gold(III) up to 1.9 mm/s off, most of all where the measured one is near zero.", "At Ga1 and Ga3, a coarser mesh of k-points may change the gradient by up to a quarter, or by 0.04 × 10²¹ V/m² where it is small."]}, "run_times": {"this_property": ["r²SCAN single point with electric field gradients (6 atoms, 3,528 k-points): 73 s on 4 vCPUs (Intel Xeon).", "r²SCAN single point with electric field gradients on a coarser k-mesh as a check (6 atoms, 1,694 k-points): 18 s on 4 vCPUs (Intel Xeon).", "r²SCAN single point (6 atoms, 768 k-points): 17 s on 4 vCPUs (AMD EPYC).", "Together these used 7.2 vCPU-minutes."]}}